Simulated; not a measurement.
{"material": "amorphous La₀.₇Nb₀.₃O₁.₈ on GaN", "family": "amorphous insulators on GaN and silicon carbide", "design": {"channel": "GaN", "host": "La", "guest": "Nb", "share": 0.3, "nitrogen": 0}, "what": "band alignment of amorphous La₀.₇Nb₀.₃O₁.₈ on GaN(0001)", "method": "The line-up is the mean of 10 stacks in r²SCAN, and the insulator's edges are the median of 6 vibrating cells in dielectric-dependent PBE0. All were quenched with the learned potential PET-MAD. The channel's edges are HSE06's, with spin–orbit coupling. The code is our DFT code, but for the channel's lattice and spin–orbit shift and the permittivity, which are VASP's. The interfaces are abrupt, with no interlayer. A stack has a gap if r²SCAN gives it over 0.3 eV at its one k-point. The others are averaged in, and the barriers are unsound if they are the majority. The optical permittivity is from r²SCAN in VASP.", "check_against_measurements": {"summary": "Barriers for holes were compared with 18 photoemission values from three groups, mostly of simple oxides on GaN. A change of insulator within one group's values was 0.63 eV off, against 1.03 eV for predicting no change, but among the metal oxides alone it was hardly better than predicting no change. Barriers for electrons failed the same check (1.6 eV off, no better than no change), and oxynitrides, the interface's own dipole and the other properties are unchecked.", "properties": {"barrier for holes": {"bar": "missed, with an error in a change of 0.63 eV, where 0.5 was allowed and predicting no change gives 1.03", "least_change_taken_as_resolved": "0.65 eV"}}, "failed": {"barrier for electrons": "an error in a change of 1.63 eV, against a bar of 0.50 and 1.60 for predicting no change"}}, "known_limit": "Against 12 measured cases on GaN and SiC, ten of this method's conduction edges were within about 0.8 eV, as often high as low. MgO's was about 3 eV too low, and that of an oxide of Al and Ti 1.5 eV too high. So a change in the barrier for electrons between insulators was no better than predicting none.", "caveats": ["By our own rule, a cell is partly crystallised if its cations' strongest Bragg peak is over half a perfect crystal's. Glassy ones have 0.15 to 0.4 of it, and some lie between.", "The hybrid's gaps of these glasses can miss those of real films by about 2 eV either way. Silica's is 9.9 eV against a measured 8.9 (Afanas'ev and Stesmans, 2000), and MgO's barriers on GaN are 2.3 eV for holes and 0.1 for electrons, against a measured 1.2 and 2.8 (Supardan and colleagues, 2019)."], "against_photoemission": "This very pair wasn't compared. In the check's La₂O₃ on GaN, the barrier for holes is 0.97 eV below one group's measured value. This design may miss by another amount.", "percent_of_stacks_with_a_gap": 100.0, "channel_gap_ev": 3.154, "values": {"electron_barrier_ev": 1.597, "hole_barrier_ev": 0.629, "insulator_gap_ev": 5.379, "density_g_cm3": 5.68, "optical_permittivity": 4.201}, "standard_errors_of_sampling": {"electron_barrier_ev": 0.098, "hole_barrier_ev": 0.104, "insulator_gap_ev": 0.078, "density_g_cm3": 0.08, "optical_permittivity": 0.049}, "partly_crystallised_but_counted_with_the_rest": {"stacks": "0 of 10", "cells_of_the_glass": "0 of 6"}, "definitions": "The barrier for holes is the channel's valence edge less the insulator's, and that for electrons is the insulator's conduction edge less the channel's. By our own rule, the glass's valence edge passes over one filled level for every 20 anions, which in oxides usually puts it 0.2 to 0.7 eV under the highest, and with nitrogen can put it further. Its conduction edge passes over up to as many empty levels that are spread over fewer than ten atoms.", "run_times": ["r²SCAN and HSE06 on the channel's crystal in our DFT code (4 atoms): 11 s on 16 vCPUs (Intel Xeon).", "melt, quench and vibrations of the glass with PET-MAD, 6 runs (95 atoms): 1,487 to 1,831 s each on 4 vCPUs (AMD EPYC, Intel Xeon).", "r²SCAN relaxation of the glass in our DFT code, 6 runs (95 atoms): 283 to 873 s each on 16 vCPUs (AMD EPYC, Intel Xeon).", "levels of the glass in our DFT code, once with HSE06 and twice with dielectric-dependent PBE0, 6 runs (95 atoms): 254 to 528 s each on 16 vCPUs (AMD EPYC, Intel Xeon).", "melt and quench of the insulator on the channel with PET-MAD, 10 runs (278 atoms): 680 to 1,361 s each on 16 vCPUs (AMD EPYC, Intel Xeon).", "r²SCAN relaxation of the stack in our DFT code, 10 runs (368 atoms): 489 to 1,665 s each on 16 vCPUs (Intel Xeon)."]}